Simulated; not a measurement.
{"formula": "Ag2BiAlS4", "space_group": "Pmn2_1", "property": "phonon spectrum", "method": {"name": "harmonic phonons by finite displacements in r²SCAN", "program": "The DFT code for the forces and phonopy 4.13 for the interpolation, with our own scripts for the force constants and sums", "known_error": "In our tests of r²SCAN on insulators without moments, the highest optical frequency at Γ, without any longitudinal shift, was typically 1.3% from the measured one (91 crystals) and the entropy at 298 K 1.2% (62), with nine in ten within about 6 and 4%, but one soft polar mode was 30% too low."}, "notes": ["The force constants are from frozen waves at 8 distinct wavevectors, on a superlattice that is at least 12 Å across.", "The LO–TO splitting is from Born charges and ε∞ found by perturbation theory with r²SCAN.", "The optical frequencies at Γ are without the shift of the longitudinal modes.", "The sums over the modes are given whether or not the crystal survives to each temperature, and leave out anharmonicity and thermal expansion.", "An instability between the calculated wavevectors could be missed, as could a weak one to a uniform strain.", "The Debye temperature is that of a Debye spectrum with the same mean frequency, and can lie far from the usual one, which rests on the sound waves.", "The dispersion's lines are in the reciprocal axes of the conventional cell, and run from Γ up to the wave that doubles the primitive cell. A point with * is interpolated, which is least sure for the lowest branches, and can make a real mode imaginary. At ζ = 0 the longitudinal modes have their shift for that direction.", "Wavevectors q are in the reciprocal axes of the conventional cell.", "The vibrations are calculated without spin–orbit coupling, which can shift them with such heavy atoms.", "The remaining notes are on the crystal's structure and ground state.", "r²SCAN puts Cu's and Ag's filled d levels too high, so such a compound's gap is typically 0.6 to 1.1 eV too narrow, and can close.", "With spin–orbit coupling a gap in r²SCAN is usually too narrow, so it needn't be nearer the real one than the gap without."], "structure": {"cell": {"a": 8.925, "b": 6.715, "c": 6.375}, "sites": [["Ag", "4b", 0.2522, 0.1902, 0], ["Bi", "2a", 0, 0.2893, 0.4774], ["Al", "2a", 0, 0.6643, 0.9981], ["S", "2a", 0, 0.3439, 0.8862], ["S", "2a", 0, 0.6601, 0.3584], ["S", "4b", 0.2065, 0.8218, 0.8936]], "relaxed_in": "r²SCAN", "starting_structure": "a calculated one from the Alexandria database"}, "values": {"has_imaginary_modes": false, "highest_frequency_cm-1": 483, "optical_frequencies_at_gamma_cm-1": [32, 38, 41, 41, 42, 44, 45, 45, 56, 58, 60, 63, 64, 77, 89, 130, 133, 136, 141, 152, 169, 174, 182, 199, 211, 214, 220, 226, 229, 229, 235, 235, 244, 251, 259, 275, 276, 347, 351, 400, 405, 436, 438, 447, 458], "highest_longitudinal_frequency_at_gamma_cm-1": 482, "frequencies_at_zone_boundary_cm-1": {"q = (1/2, 0, 1/2)": [23, 23, 33, 33, 37, 37, 45, 45, 49, 49, 56, 56, 63, 63, 67, 67, 88, 88, 133, 133, 166, 166, 174, 174, 193, 193, 199, 199, 213, 213, 225, 225, 231, 231, 234, 234, 256, 256, 285, 285, 353, 353, 407, 407, 432, 432, 467, 467], "q = (0, 0, 1/2)": [24, 24, 29, 29, 35, 35, 38, 38, 49, 49, 55, 55, 58, 58, 65, 65, 82, 82, 135, 135, 138, 138, 168, 168, 176, 176, 199, 199, 214, 214, 223, 223, 231, 231, 239, 239, 260, 260, 285, 285, 354, 354, 414, 414, 442, 442, 447, 447], "q = (0, 1/2, 0)": [24, 24, 29, 29, 34, 36, 37, 41, 48, 49, 51, 57, 61, 61, 62, 65, 78, 79, 136, 146, 151, 156, 156, 160, 165, 176, 203, 204, 216, 216, 218, 226, 231, 232, 241, 244, 254, 260, 274, 280, 347, 352, 401, 403, 438, 439, 446, 473], "q = (1/2, 1/2, 1/2)": [27, 27, 33, 33, 38, 38, 44, 44, 49, 49, 55, 55, 63, 63, 67, 67, 89, 89, 158, 158, 165, 165, 165, 165, 191, 191, 198, 198, 207, 207, 221, 221, 232, 232, 234, 234, 257, 257, 285, 285, 351, 351, 405, 405, 435, 435, 464, 464], "q = (1/2, 0, 0)": [28, 28, 29, 29, 40, 40, 44, 44, 53, 53, 58, 58, 66, 66, 69, 69, 75, 75, 134, 134, 158, 158, 172, 172, 198, 198, 209, 209, 218, 218, 227, 227, 232, 232, 236, 236, 255, 255, 275, 275, 349, 349, 400, 400, 433, 433, 479, 479], "q = (0, 1/2, 1/2)": [28, 28, 30, 30, 37, 37, 45, 45, 46, 46, 56, 56, 60, 60, 64, 64, 80, 80, 139, 139, 157, 157, 167, 167, 174, 174, 194, 194, 211, 211, 221, 221, 224, 224, 242, 242, 261, 261, 286, 286, 353, 353, 408, 408, 442, 442, 451, 451], "q = (1/2, 1/2, 0)": [30, 30, 32, 32, 34, 34, 39, 39, 52, 52, 57, 57, 67, 67, 69, 69, 81, 81, 150, 150, 161, 161, 165, 165, 194, 194, 205, 205, 209, 209, 222, 222, 235, 235, 238, 238, 256, 256, 275, 275, 348, 348, 399, 399, 435, 435, 470, 470]}, "dispersion_cm-1": {"(ζ, 0, 0)": {"ζ = 0": [0, 0, 0, 32, 38, 41, 41, 42, 44, 45, 45, 56, 58, 60, 63, 64, 77, 89, 130, 133, 141, 152, 169, 174, 182, 195, 199, 211, 214, 221, 226, 229, 229, 235, 236, 244, 251, 259, 275, 276, 347, 351, 400, 405, 436, 447, 458, 482], "ζ = 1/4*": [15, 15, 33, 36, 39, 39, 42, 42, 46, 53, 55, 57, 59, 62, 65, 66, 74, 86, 129, 138, 153, 154, 166, 179, 180, 199, 203, 212, 215, 223, 225, 228, 228, 235, 236, 241, 252, 258, 275, 276, 347, 350, 400, 403, 434, 440, 467, 483], "ζ = 1/2": [28, 28, 29, 29, 40, 40, 44, 44, 53, 53, 58, 58, 66, 66, 69, 69, 75, 75, 134, 134, 158, 158, 172, 172, 198, 198, 209, 209, 218, 218, 227, 227, 232, 232, 236, 236, 255, 255, 275, 275, 349, 349, 400, 400, 433, 433, 479, 479]}, "(0, ζ, 0)": {"ζ = 0": [0, 0, 0, 32, 38, 41, 41, 42, 44, 45, 45, 57, 58, 60, 63, 64, 77, 89, 133, 136, 140, 141, 152, 169, 174, 182, 199, 211, 214, 220, 226, 229, 232, 235, 235, 244, 251, 259, 276, 284, 349, 351, 400, 406, 436, 437, 447, 474], "ζ = 1/4*": [13, 17, 30, 33, 38, 39, 41, 41, 45, 46, 47, 57, 58, 58, 62, 65, 75, 86, 135, 139, 145, 151, 154, 166, 166, 179, 202, 207, 214, 221, 225, 226, 227, 234, 238, 244, 253, 259, 275, 282, 348, 352, 400, 404, 437, 438, 447, 474], "ζ = 1/2": [24, 24, 29, 29, 34, 36, 37, 41, 48, 49, 51, 57, 61, 61, 62, 65, 78, 79, 136, 146, 151, 156, 156, 160, 165, 176, 203, 204, 216, 216, 218, 226, 231, 232, 241, 244, 254, 260, 274, 280, 347, 352, 401, 403, 438, 439, 446, 473]}, "(0, 0, ζ)": {"ζ = 0": [0, 0, 0, 32, 38, 41, 41, 42, 44, 45, 45, 56, 58, 60, 63, 65, 77, 89, 130, 133, 136, 141, 159, 169, 174, 182, 199, 211, 214, 220, 227, 229, 232, 235, 235, 244, 259, 262, 275, 281, 347, 352, 405, 426, 436, 437, 447, 458], "ζ = 1/4*": [14, 19, 31, 35, 37, 40, 40, 43, 47, 47, 47, 49, 59, 60, 63, 65, 73, 88, 132, 137, 137, 138, 163, 170, 172, 182, 200, 203, 217, 222, 222, 222, 231, 231, 237, 243, 260, 262, 281, 283, 350, 353, 408, 421, 439, 440, 445, 455], "ζ = 1/2": [24, 24, 29, 29, 35, 35, 38, 38, 49, 49, 55, 55, 58, 58, 65, 65, 82, 82, 135, 135, 138, 138, 168, 168, 176, 176, 199, 199, 214, 214, 223, 223, 231, 231, 239, 239, 260, 260, 285, 285, 354, 354, 414, 414, 442, 442, 447, 447]}}, "density_of_states": {"bin_width_cm-1": 25, "percent_of_modes": [2, 18, 14, 3, 0, 4, 9, 5, 10, 9, 4, 4, 0, 1, 3, 0, 4, 5, 3, 0]}, "mean_frequency_cm-1": 183, "mean_frequency_by_element_cm-1": {"Ag": 66, "Bi": 73, "Al": 324, "S": 234}, "debye_temperature_of_the_mean_frequency_K": 351, "widest_gap_cm-1": 60, "branch_groups": [{"branches": 18, "range_cm-1": [0, 89], "kinetic_energy_percent": {"Ag": 59, "Bi": 28, "S": 11}}, {"branches": 18, "range_cm-1": [129, 245], "kinetic_energy_percent": {"S": 79, "Al": 11}}, {"branches": 2, "range_cm-1": [251, 263], "kinetic_energy_percent": {"S": 88}}, {"branches": 2, "range_cm-1": [273, 287], "kinetic_energy_percent": {"S": 89}}, {"branches": 2, "range_cm-1": [347, 354], "kinetic_energy_percent": {"S": 94}}, {"branches": 6, "range_cm-1": [399, 483], "kinetic_energy_percent": {"Al": 58, "S": 42}}], "zero_point_energy_meV_per_atom": 34.1, "vibrational_free_energy_meV_per_atom": {"50 K": 32, "100 K": 26, "200 K": 3, "298 K": -31, "600 K": -177, "1000 K": -429}, "vibrational_entropy_J_per_K_mol_atoms": {"50 K": 7.8, "100 K": 16.1, "200 K": 28.6, "298 K": 37.4, "600 K": 54.0, "1000 K": 66.5}, "isochoric_heat_capacity_J_per_K_mol_atoms": {"50 K": 9.1, "100 K": 15.1, "200 K": 20.8, "298 K": 22.8, "600 K": 24.4, "1000 K": 24.7}, "isochoric_specific_heat_at_298_K_J_per_g_K": 0.315, "mean_on_site_force_constant_N_per_m": {"Ag": 42, "Bi": 114, "Al": 197, "S": 122}, "rms_displacement_along_one_axis_at_298_K_Å": {"Ag": 0.187, "Bi": 0.147, "Al": 0.125, "S": 0.141}, "rms_displacement_along_one_axis_at_0_K_Å": {"Ag": 0.057, "Bi": 0.041, "Al": 0.054, "S": 0.057}, "rms_displacement_by_axis_at_298_K_Å": {"Ag": {"a": 0.184, "b": 0.192, "c": 0.185}, "Bi": {"a": 0.116, "b": 0.158, "c": 0.162}, "Al": {"a": 0.112, "b": 0.134, "c": 0.129}, "S": {"a": 0.128, "b": 0.145, "c": 0.148}}}, "ground_state": {"method": "r²SCAN", "program": "dft", "energy_above_hull_meV_per_atom": 56, "magnetic_order": "none"}, "notes_on_the_results": {"notes": ["The zone's boundary is listed only where a wave doubles the cell. The softest mode there has 60% of its kinetic energy on Bi, 22% on Ag and 16% on S. Bi moves furthest."]}, "run_times": {"this_property": ["r²SCAN single point (16 atoms, 64 k-points): 41 s on 4 vCPUs (AMD EPYC).", "r²SCAN single point, 118 runs: from 10 s (16 atoms, 64 k-points) to 32 s (32 atoms, 32 k-points) on 16 vCPUs (AMD EPYC), summing to 45 min.", "r²SCAN DFPT permittivity and Born charges with their ground state (16 atoms, 36 k-points, 245-point k-mesh for the density and further k-points of its own for the field's response): 2.3 min on 16 vCPUs (AMD EPYC).", "phonopy, phonon spectrum and thermal properties from given force constants (16 atoms): 4 s on 4 vCPUs (Intel Xeon).", "phonopy, phonon density of states from given force constants (16 atoms): 1 s on 4 vCPUs (Intel Xeon).", "phonopy, phonon dispersion from given force constants (16 atoms): 1 s on 4 vCPUs (Intel Xeon).", "Together these used 13 vCPU-hours."]}}